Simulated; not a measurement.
{"conductor": "Mo (bcc)", "boundary": "Σ9 (110) twist boundary", "disorientation_deg": 38.9, "series": ["The resistance of grain boundaries in Mo (bcc): twist on (110)", "The resistance of the Σ9 (110) twist boundary in cubic conductors"], "method": "Landauer transmission at zero bias between two semi-infinite perfect crystals, from plane-wave PAW DFT in our DFT code, in r²SCAN, PBEsol and LAK (the meta-GGA of Lebeda, Aschebrock and Kümmel), all on one structure. The junction's potential comes from a slab of 198 atoms, with about 15 Å or more of each crystal, k-points that span 38 Å or more, a Gaussian smearing of 0.1 eV and no search for lower electronic states. Each crystal's potential comes from a bulk run of its own. The plane waves fade out smoothly around 450 eV in r²SCAN, 300 eV in PBEsol and 570 eV in LAK. The conductance per area, G, is averaged over the electrons' energies at 300 K, with the atoms at rest, and is summed over 667 inequivalent k-points in r²SCAN, which the program refined. With G₁ and G₂ the perfect crystals' ballistic conductances, the specific resistance is 1/G − (1/G₁ + 1/G₂)/2, a formula that takes the arriving electrons' directions to be randomised. 1 fΩ m² is 10⁻¹⁵ Ω m². In r²SCAN, PBEsol and LAK we left out the program's second self-consistent run, at 300 K and on refined k-points.", "structure_found_by": "The clean boundary is flat, ordered and at 0 K. 936 trials on interatomic potentials, ranked by the learned potential PET-MAD, proposed its forms. r²SCAN relaxed the best in a periodic bicrystal, whose boundaries are about 14 Å apart, and this is the lowest that ended soundly, or the simplest that ties with it. It was then set between two perfect crystals at r²SCAN's lattice, which were held at the offset of that bicrystal's grains, and r²SCAN relaxed the 18 Å between them again, in a slab with about 7 Å or more of each.", "tests": "On 15 ordered grain boundaries in 11 conductors, 25 Å of each crystal in the slab changed the resistance by at most 0.5%. Relaxing a region about 10 Å thicker around each of those boundaries changed its resistance by at most 2%. As a second code, SIESTA with TBtrans repeated 200 of our smaller ordered boundaries in PBEsol, on the same structures and by the same formula. Of those, 95 had a guest, and 183 were drawn at random. It gave no result on 2 more. Our DFT code's whole resistance differed from SIESTA's by a median 1.3%, and by at most 20%.", "lab_check": "This method missed its lab check. As a share of what measured polycrystals show for each boundary crossed, which is itself uncertain by up to twofold, the median resistance of clean coincidence boundaries was about 90% in Al, 20% in Cu and 20% in Ni. Against less certain measurements it was about 50% in Au and 80% in Mo. Aluminium's coherent twin resisted 9 times as much as in its one measurement, in each of two programs. Earlier studies by this method missed too, as real boundaries in bulk metals resisted more than the calculated ones.", "results": {"r²SCAN": {"specific_resistance_fOhm_m2": 1.06, "conductance_per_fOhm_m2": 0.5192, "perfect_crystal's_ballistic_conductance_per_fOhm_m2": 1.16, "percent_of_channels_reflected": 55.2, "percent_that_must_reflect_for_want_of_a_channel_at_the_same_wavevector_of_this_cell": 9.0, "program's_estimate_of_the_k_sum's_error_in_the_conductance_percent": 0.6}, "PBEsol": {"specific_resistance_fOhm_m2": 1.0, "conductance_per_fOhm_m2": 0.5442, "perfect_crystal's_ballistic_conductance_per_fOhm_m2": 1.2, "percent_of_channels_reflected": 54.6, "percent_that_must_reflect_for_want_of_a_channel_at_the_same_wavevector_of_this_cell": 9.0, "program's_estimate_of_the_k_sum's_error_in_the_conductance_percent": 0.7}, "LAK": {"specific_resistance_fOhm_m2": 1.14, "conductance_per_fOhm_m2": 0.4914, "perfect_crystal's_ballistic_conductance_per_fOhm_m2": 1.11, "percent_of_channels_reflected": 55.9, "percent_that_must_reflect_for_want_of_a_channel_at_the_same_wavevector_of_this_cell": 9.0, "program's_estimate_of_the_k_sum's_error_in_the_conductance_percent": 0.7}}, "range_across_methods_as_percent_of_their_mean": 12.5, "resistivity_that_one_such_boundary_across_a_line_every_10_nm_would_add_uOhm_cm": {"r²SCAN": 10.6, "PBEsol": 10.0, "LAK": 11.4}, "copper_calculated_likewise": {"boundary": "Σ5 (210)[001] symmetric tilt boundary", "specific_resistance_fOhm_m2": {"r²SCAN": 0.142, "PBEsol": 0.14, "LAK": 0.146}, "this_boundary's_over_that": {"r²SCAN": 7.5, "PBEsol": 7.1, "LAK": 7.8}}, "the_boundary": {"about": "In r²SCAN, for the clean boundary in the periodic bicrystal. A bond joins atoms within 3.8 Å. An atom is disturbed if its neighbours lie, as a root mean square, over a tenth of the shortest bond from their places in either grain.", "lattice_constants_A": [3.151, 3.151, 3.151], "energy_J_m2": 1.217, "excess_volume_A3_per_A2": 0.14, "repeat's_area_A2": 63.2, "the_boundary's_plane_is": "no mirror or glide plane", "disturbed_atoms_per_nm2": 28.5, "net_bonds_missing_per_nm2": 6.3, "shortest_distances_A": {"bicrystal": {"Mo–Mo": 2.53}, "bulk": {"Mo–Mo": 2.73}}}, "its_electrons": {"method": "r²SCAN", "percent_reflected_at_0.15_eV_below_the_Fermi_level_at_it_and_0.15_eV_above": [55, 55, 55], "least_and_most_Bader_charge_e": {"between_the_crystals": {"Mo": [-0.04, 0.04]}, "in_the_lower_crystal": {"Mo": 0.01}}}, "structure": {"repeat_in_the_plane_A": [[6.6838, 4.7262, 0.0], [-6.6838, 4.7262, 0.0]], "lower_crystal": {"fills_the_heights_below_A": 4.526, "vectors_A": [[0.7426, -2.6256, 0.0], [2.2279, 1.5754, 0.0], [-1.4853, 0.5251, 2.2279]], "atoms_A": [["Mo", -4.085, 2.626, 7.868]]}, "atoms_between_A": [["Mo", -2.599, 2.1, 5.642], ["Mo", -0.37, 3.675, 5.644], ["Mo", 1.858, 5.249, 5.64], ["Mo", 4.827, 4.202, 5.64], ["Mo", 0.372, 1.052, 5.64], ["Mo", 2.599, 2.626, 5.644], ["Mo", -1.112, 6.301, 5.641], ["Mo", 1.114, 7.878, 5.645], ["Mo", -3.343, 4.727, 5.64], ["Mo", 2.605, 7.353, 7.865], ["Mo", -2.603, 6.827, 7.869], ["Mo", 0.371, 5.779, 7.872], ["Mo", -0.374, 8.403, 7.867], ["Mo", -1.852, 4.199, 7.87], ["Mo", -1.108, 1.576, 7.876], ["Mo", 1.115, 3.15, 7.873], ["Mo", -4.825, 5.252, 7.875], ["Mo", 3.339, 4.726, 7.879], ["Mo", 1.118, 7.879, 10.074], ["Mo", -1.12, 6.306, 10.077], ["Mo", 1.862, 5.25, 10.08], ["Mo", 4.818, 4.19, 10.085], ["Mo", -3.336, 4.722, 10.087], ["Mo", 0.369, 1.055, 10.086], ["Mo", -2.589, 2.11, 10.096], ["Mo", -0.357, 3.683, 10.098], ["Mo", 2.59, 2.62, 10.111], ["Mo", 0.371, 5.869, 12.272], ["Mo", -0.404, 8.386, 12.276], ["Mo", 2.626, 7.36, 12.299], ["Mo", -4.863, 5.167, 12.306], ["Mo", -1.722, 4.205, 12.316], ["Mo", -1.136, 1.58, 12.321], ["Mo", 3.361, 4.734, 12.339], ["Mo", -2.703, 6.802, 12.343], ["Mo", 1.147, 3.147, 12.403], ["Mo", 1.219, 7.875, 14.61], ["Mo", -1.615, 6.805, 14.67], ["Mo", 5.689, 4.736, 14.675], ["Mo", 3.503, 6.308, 14.692], ["Mo", -2.597, 4.209, 14.697], ["Mo", 0.545, 5.17, 14.708], ["Mo", -0.261, 2.636, 14.714], ["Mo", 2.77, 3.662, 14.738], ["Mo", -4.69, 5.871, 14.742], ["Mo", -0.223, 7.348, 16.902], ["Mo", -3.96, 3.685, 16.916], ["Mo", -1.729, 2.113, 16.918], ["Mo", -0.982, 4.725, 16.926], ["Mo", 1.998, 5.783, 16.928], ["Mo", 4.233, 4.193, 16.929], ["Mo", 0.505, 0.526, 16.934], ["Mo", -3.197, 6.308, 16.936], ["Mo", 1.249, 3.155, 16.94], ["Mo", 3.475, 6.305, 19.138], ["Mo", 5.711, 4.729, 19.135], ["Mo", 1.251, 7.879, 19.141], ["Mo", 0.507, 5.255, 19.139], ["Mo", -4.689, 5.782, 19.142], ["Mo", -1.715, 6.83, 19.145], ["Mo", -2.465, 4.201, 19.144], ["Mo", -0.239, 2.63, 19.149], ["Mo", 2.74, 3.679, 19.147], ["Mo", 1.252, 3.155, 21.369], ["Mo", 1.995, 5.781, 21.374], ["Mo", -3.947, 3.679, 21.369], ["Mo", -3.205, 6.304, 21.373], ["Mo", 4.223, 4.205, 21.373], ["Mo", -1.719, 2.103, 21.372], ["Mo", -0.975, 4.73, 21.374], ["Mo", -0.233, 7.355, 21.369], ["Mo", 0.508, 0.526, 21.374]], "upper_crystal": {"fills_the_heights_above_A": 22.488, "vectors_A": [[2.2279, -1.5754, 0.0], [0.7426, 2.6256, 0.0], [-1.4853, -0.5251, 2.2279]], "atoms_A": [["Mo", 2.738, 3.679, 19.146]]}}, "run_times": ["r²SCAN relaxation between two leads, in our DFT code (126 atoms): 16 s on one H200.", "r²SCAN transmission in our DFT code (198 atoms): 7,273 s on 32 vCPUs (Intel Xeon).", "PBEsol transmission in our DFT code (198 atoms): 4,353 s on 32 vCPUs (AMD EPYC).", "LAK transmission in our DFT code (198 atoms): 6,362 s on 32 vCPUs (AMD EPYC)."]}